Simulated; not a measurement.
{"formula": "Ce3N2Te2", "space_group": "C2/m", "property": "orbital make-up of the electronic states", "method": {"name": "r²SCAN, with Löwdin's projections of the states", "program": "our DFT code", "known_error": "In our tests on 61 crystals, our DFT code and VASP agreed within 0.05 eV on a centre and 1 point on a share nine times in ten, but another choice of orbitals often changes a share by 10 to 60% of itself, and typically moves a centre by 0.1 eV, or by 0.3 for an early metal's d and 0.7 for a metal's p."}, "notes": ["Our DFT code projects the states on free atoms' orbitals, made orthogonal by Löwdin's method, and our own script averages over energy, so counts and shares are approximate.", "A shell's centre is the mean energy of the middle 80% of its filled states, over all its element's atoms, and its marks are the means around their 10% and 90% points. Its count includes its share of the bonds, so a formally empty shell has one too.", "What a shell has below the lowest energy that is counted, as in the 2s bands of N, O and F, is left out, so its count can be short.", "Energies are from the Fermi level, and states are counted down to −12 eV, or −17 for Te 5s. A shell may have gaps between its marks, so its centre is a mean and needn't be a level. Weight in a distant band can pull a mark far out, and the centre too.", "Densities of states are of both spins, and are converged to about 5%, except beside narrow peaks and in dips. Those at the Fermi level are averaged over about 0.1 eV, so beside a steep edge they take in its tail.", "The rest of the states lies in shells that aren't named, such as most elements' outer s, or in no orbital, as between the atoms. Most metals' empty p shells aren't projected on, so their neighbours' counts and shares take in part of that weight.", "The d shell of Ce is wide enough to take in part of the neighbours' states, so its weight in the filled states and at the Fermi level can be too high.", "These states are calculated without spin–orbit coupling, which would split Ce 4f and Te 5p.", "The remaining notes are on the crystal's structure and ground state.", "r²SCAN leaves the 4f electron of trivalent Ce at the Fermi level, which can make an insulator a metal. A partly filled 4f shell has several states in r²SCAN, and a calculation can end in one that is up to 0.1 eV per atom above the lowest.", "r²SCAN can give a metal moments that are too large, or that the real one lacks, and can choose the wrong order."], "caution": "The crystal's structure or ground state is in some doubt; see the notes after the results.", "structure": {"cell": {"a": 12.772, "b": 4.111, "c": 7.899, "beta": 123.09}, "sites": [["Ce", "2a", 0, 0, 0], ["Ce", "4i", 0.1948, 0, 0.7764], ["N", "4i", 0.1959, 0, 0.0711], ["Te", "4i", 0.4268, 0, 0.6513]], "relaxed_in": "r²SCAN", "starting_structure": "a calculated one from the Alexandria database"}, "values": {"filled_shells": {"Ce 5d": {"electrons_per_atom": 1.7, "centre_eV": -3.18, "lower_mark_eV": -7.0, "upper_mark_eV": -2.0}, "Ce 4f": {"electrons_per_atom": 1.1, "centre_eV": -0.78, "lower_mark_eV": -2.8, "upper_mark_eV": 0.0}, "N 2p": {"electrons_per_atom": 3.8, "centre_eV": -2.81, "lower_mark_eV": -3.8, "upper_mark_eV": -1.7}, "Te 5s": {"electrons_per_atom": 1.7, "centre_eV": -11.13, "lower_mark_eV": -11.5, "upper_mark_eV": -10.5}, "Te 5p": {"electrons_per_atom": 4.5, "centre_eV": -2.71, "lower_mark_eV": -4.1, "upper_mark_eV": -1.5}}, "states_at_the_fermi_level_per_eV_per_atom": 1.58, "mean_states_per_eV_per_atom_in_ranges_from_the_fermi_level": {"−1.5 to 0 eV": 0.34, "−0.3 to 0 eV": 0.95, "0 to 0.3 eV": 0.45, "0 to 1.5 eV": 2.39}, "shares_at_the_fermi_level_percent": {"Ce 4f": 95, "Ce 5d": 3, "Te 5p": 1, "the rest": 1}, "states_at_the_fermi_level_per_eV_per_atom_of_its_element": {"Ce 5d": 0.11, "Ce 4f": 3.52, "N 2p": 0.017, "Te 5s": 0.002, "Te 5p": 0.043}}, "ground_state": {"method": "r²SCAN", "program": "our DFT code", "energy_above_hull_meV_per_atom": 20, "magnetic_order": "ferromagnetic", "kind_of_order_is_decided_in_this_method": false}, "notes_on_the_results": {"notes": ["Within 1.5 eV of the Fermi level the density of states, per eV and atom and averaged over about 0.1 eV, is highest (5.18) at the upper end of that range. Unaveraged, it is under 0.002, as in a gap or a very light band, from about −1.02 to −0.12 eV.", "The remaining notes are on the crystal's structure and ground state.", "The crystal lies 20 meV per atom above another structure of this formula, one built by analogy with a form of Gd₃ONTe₂, in space group Pnma.", "The magnetic order is undecided, since the lowest states are too close to rank with confidence."]}, "run_times": {"this_property": ["Our DFT code, r²SCAN single point with density of states (7 atoms, 10×10×10 k-mesh, 18×18×18 k-mesh for the density of states, spin-polarised): 4.2 min on 32 vCPUs (AMD EPYC)."]}}